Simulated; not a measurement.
{"formula": "Y2Pd4ZnAl3", "space_group": "P-4m2", "property": "plasma frequency and Fermi velocity", "method": {"name": "r²SCAN", "program": "The DFT code and BoltzTraP2 26.3.1", "known_error": "In our tests on 28 metals, its plasma frequencies missed the measured ones by 13% in the median and were mostly too high, most of all in the magnets Fe and FeSn, at 1.7 and 2.6 times the measured."}, "notes": ["BoltzTraP2 interpolated the bands from 720 irreducible k-points. The sums over the Fermi surface are at 300 K, without spin–orbit coupling. The plasma frequency is Drude's, unscreened. All electrons are taken to have one mean free path λ, which isn't calculated. Correlations that make electrons heavier are left out."], "structure": {"cell": {"a": 4.212, "c": 10.334}, "sites": [["Y", "2g", 0, 0.5, 0.25], ["Pd", "1a", 0, 0, 0], ["Pd", "1b", 0.5, 0.5, 0], ["Pd", "2g", 0, 0.5, 0.6371], ["Zn", "1c", 0.5, 0.5, 0.5], ["Al", "1d", 0, 0, 0.5], ["Al", "2g", 0, 0.5, 0.8737]], "relaxed_in": "r²SCAN", "starting_structure": "a calculated one from the Alexandria database"}, "values": {"plasma_frequency_eV": 5.17, "rms_fermi_velocity_1e5_m_per_s": 5.46, "resistivity_times_mean_free_path_1e-16_ohm_m2": 10.5, "lowest_plasma_frequency_eV": 4.11, "highest_plasma_frequency_eV": 5.62, "resistivity_times_mean_free_path_along_best_axis_1e-16_ohm_m2": 8.52, "resistivity_times_mean_free_path_along_worst_axis_1e-16_ohm_m2": 20.1}, "ground_state": {"method": "r²SCAN", "program": "dft", "energy_above_hull_meV_per_atom": 54, "magnetic_order": "none"}, "notes_on_the_results": {"notes": ["The plasma frequency is 5.62 eV in the ab plane and 4.11 along c, with a root mean square of 5.17. On their own k-mesh, these sums have 0.63 states per eV and atom at the Fermi level.", "The resistivity times λ is 8.52 × 10⁻¹⁶ Ω m² in the ab plane and 20.1 along c, with a harmonic mean of 10.5."]}, "run_times": {"this_property": ["r²SCAN single point with band energies (10 atoms, 256 k-points, bands at 50 k-points): 19 s on 4 vCPUs (AMD EPYC).", "r²SCAN single point with band energies, 6 runs (10 atoms, 256 k-points): from 13 s (bands at 126 k-points) to 28 s (bands at 320 k-points) on 16 vCPUs (AMD EPYC), summing to 2.2 min.", "BoltzTraP2, band interpolation and Boltzmann transport, 4 runs (10 atoms, 10 bands): from 7 s (50 irreducible k-points) to 9 s (720 irreducible k-points) on 4 vCPUs (AMD EPYC), summing to 31 s.", "Together these used 38 vCPU-minutes."]}}